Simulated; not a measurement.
{"formula": "AgCu2AlSe4", "space_group": "I-42m", "property": "relaxed structure and formation energy", "method": {"name": "r²SCAN", "program": "dft", "known_error": "On compounds other than oxides and halides in our tests, it missed measured formation enthalpies by 0.06 eV per atom and volumes by 1.6% on average. Its competing phases and elements may have used any of our builds. Put on one zero, their energies agreed within 0.13 meV per atom in nine of ten, but about one magnetic run in fifty ended in another state."}, "notes": ["A learned potential took the relaxation's first steps, and DFT finished it. No distortion of lower symmetry was looked for, except any that an order of spins or orbitals brings, so the crystal may be unstable against one.", "The hull is built from a list of measured and predicted phases of these elements, in the same method. Most of those were relaxed by a learned potential and then loosely by DFT, which in a few left the potential's cell as it was.", "In our tests the cohesive energies of 22 transition metals missed by 0.4 eV per atom on average, and a compound carries its elements' errors in proportion.", "The states at the Fermi level are averaged over about 0.1 eV.", "The formation energy is relative to fcc Ag, fcc Cu, fcc Al and trigonal Se.", "Our list of phases has no other structure of this formula, so none was compared."], "structure": {"cell": {"a": 5.727, "c": 10.889}, "sites": [["Ag", "2a", 0, 0, 0], ["Cu", "4d", 0, 0.5, 0.25], ["Al", "2b", 0, 0, 0.5], ["Se", "8i", 0.2354, 0.2354, 0.3664]], "relaxed_in": "r²SCAN", "before_relaxation": {"source": "a calculated one from the Alexandria database", "space_group": "I-42m", "cell": {"a": 5.757, "c": 11.108}, "sites": [["Ag", "2a", 0, 0, 0], ["Cu", "4d", 0, 0.5, 0.25], ["Al", "2b", 0, 0, 0.5], ["Se", "8i", 0.2356, 0.2356, 0.3667]]}}, "values": {"formation_energy_eV_per_atom": -0.425, "energy_above_hull_meV_per_atom": 47, "cohesive_energy_eV_per_atom": 3.47, "band_gap_eV": 0.0, "states_at_fermi_level_per_eV_per_atom": 0.8, "unenhanced_sommerfeld_coefficient_mJ_per_K2_per_mol_of_atoms": 1.89, "density_g_per_cm3": 5.37, "volume_Å3_per_atom": 22.32, "magnetic_order": "none", "dimensions_of_bonding": 3, "is_polar": false, "nearest_neighbours_Å": {"Cu–Se": 2.39, "Al–Se": 2.4, "Ag–Se": 2.59}, "neighbours": {"Ag": "4 Se at 2.59 Å [AgSe₄ tetrahedron]", "Cu": "4 Se at 2.39 Å [CuSe₄ tetrahedron, angles 106 to 116°]", "Al": "4 Se at 2.40 Å [AlSe₄ tetrahedron, angles 105 to 112°]", "Se": "2 Cu at 2.39 Å, 1 Al at 2.40 Å and 1 Ag at 2.59 Å"}, "shortest_distances_of_other_pairs_Å": {"Ag–Cu": 3.95, "Cu–Al": 3.95}, "lowest_mixture_of_other_formulas": [{"formula": "CuSe", "space_group": "P-3m1", "share_of_atoms": 0.5, "formation_energy_eV_per_atom": -0.203, "structure_is_from": "our own calculations"}, {"formula": "AgAlSe2", "space_group": "I-42d", "share_of_atoms": 0.5, "formation_energy_eV_per_atom": -0.741, "structure_is_from": "the Materials Project"}], "energy_above_that_mixture_meV_per_atom": 47}, "notes_on_the_results": {"notes": ["Through its 4 Se, Ag shares corners with 8 Cu and 4 Al. Through its 4 Se, Cu shares corners with 4 Ag, 4 Cu (Cu–Se–Cu 116°) and 4 Al. Through its 4 Se, Al shares corners with 4 Ag and 8 Cu.", "No lower state came from starting with parallel or opposed spins. The first, coarse run had moments, which died in the relaxation."]}, "run_times": {"relaxation_and_ground_state": ["The learned potential PET-MAD, first guess at the structure, which DFT may not use (8 atoms): 11 s on 4 vCPUs (AMD EPYC).", "r²SCAN single point, 10 runs: from 11 s (8 atoms, 200 k-points, light settings) to 36 s (16 atoms, 100 k-points, spin-polarised, light settings) on 4 vCPUs (AMD EPYC), summing to 3.5 min.", "r²SCAN single point, 2 runs (16 atoms, 108 k-points, spin-polarised, light settings): 14 to 22 s each on 16 vCPUs (AMD EPYC).", "r²SCAN relaxation, 2 runs (8 atoms, 200 k-points, spin-polarised): 19 s (5 steps) and 20 s (6 steps) on 16 vCPUs (AMD EPYC).", "r²SCAN single point with band energies (8 atoms, 245 k-points, bands at 114 k-points): 33 s on 4 vCPUs (AMD EPYC).", "Together these used 37 vCPU-minutes."]}}